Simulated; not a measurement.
{"formula": "Ca2Ag5F12", "space_group": "P-1", "property": "band gap and magnetic moments under pressure", "method": {"name": "r²SCAN, from cells of slightly less and more volume with the shape and atoms relaxed, at 0 K", "program": "dft", "known_error": "In our tests of r²SCAN on nine mostly stiff crystals without moments, the gap's dE/d ln V was on average 1.0 eV from the measured one and its dE/dP 7 meV per GPa, though a soft crystal's error per GPa can be many times that, and those tests say nothing of a magnet's slopes."}, "notes": ["The remaining notes are on the crystal's structure and ground state.", "r²SCAN can choose the wrong magnetic order, or give one to a crystal that really has none."], "caution": "Some of these results are doubtful; see the notes after them.", "values": {"gap_slope_with_pressure_meV_per_GPa": -19.5, "gap_slope_with_log_volume_eV": 0.6, "least_direct_gap_slope_with_log_volume_eV": 0.47, "log_moment_slope_with_log_volume": 0.03, "hydrostatic_bulk_modulus_GPa": 30.9}, "structure": {"cell": {"a": 6.618, "b": 6.934, "c": 7.202, "alpha": 90.57, "beta": 113.52, "gamma": 114.32}, "sites": [["Ag", "1a", 0, 0, 0], ["Ag", "2i", 0.3271, 0.9497, 0.7374], ["Ag", "2i", 0.4389, 0.4347, 0.6868], ["Ca", "2i", 0.0426, 0.6093, 0.2542], ["F", "2i", 0.0597, 0.3425, 0.4608], ["F", "2i", 0.0976, 0.1278, 0.7669], ["F", "2i", 0.1807, 0.4297, 0.1061], ["F", "2i", 0.2619, 0.8816, 0.1085], ["F", "2i", 0.3655, 0.6344, 0.8408], ["F", "2i", 0.4668, 0.7481, 0.4714]], "relaxed_in": "r²SCAN", "starting_structure": "a calculated one from the Alexandria database"}, "ground_state": {"method": "r²SCAN", "program": "dft", "energy_above_hull_meV_per_atom": 67, "band_gap_eV": 0.47, "magnetic_order": "ferrimagnetic", "kind_of_order_is_decided_in_this_method": false}, "notes_on_the_results": {"notes": ["With 2% less and more volume (steps of 0.02 in ln V), and the shape and atoms relaxed, in the same magnetic order, the pressure changes by +0.65 and −0.59 GPa, which is a bulk modulus of 30.9 GPa. Each 1% of volume changes a by −0.05%, b by 0.60% and c by 0.47%, and the angles too.", "The r²SCAN gap changes by −10 meV when squeezed and by +14 meV when stretched, so dE/d ln V is 0.60 eV and dE/dP is −19.5 meV per GPa.", "The least direct gap changes by −7 meV when squeezed and by +12 meV when stretched, so its dE/d ln V is 0.47 eV and its dE/dP is −15.1 meV per GPa. The two sides differ, so that slope is rough.", "The integral of the spin density's size, which is 0.16 μB per atom, changes by −0.03% when squeezed and by +0.09% when stretched, so d ln m/d ln V is 0.03. The net moment doesn't change.", "A slope of under 1 eV in the volume is within the method's error, so even its sign is unsure.", "The remaining notes are on the crystal's structure and ground state.", "The crystal's relaxation began in space group C2/m with 19 atoms in the primitive cell, and didn't keep that symmetry.", "Against the structure on which the magnetic orders were first compared, the lowest one's relaxation strains the crystal by up to 9.3% and shifts atoms by up to 1.44 Å.", "Without a U, the gap in r²SCAN of a compound with moments on an open d shell can be several times too narrow."]}, "run_times": {"this_property": ["r²SCAN relaxation in a fixed cell, 11 runs (38 atoms, 72 k-points, spin-polarised): from 91 s (4 steps) to 6.4 min (6 steps) on 16 vCPUs, summing to 41 min.", "r²SCAN single point with band energies, 3 runs (38 atoms, 72 k-points, bands at 52 k-points, spin-polarised): 51 s to 1.9 min each on 16 vCPUs, summing to 4.0 min.", "Together these used 12 vCPU-hours."]}}